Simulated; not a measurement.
{"formula": "LaAuN", "space_group": "P4/nmm", "property": "orbital make-up of the electronic states", "method": {"name": "r²SCAN, with Löwdin's projections of the states", "program": "our DFT code", "known_error": "In our tests on 61 crystals, our DFT code and VASP agreed within 0.05 eV on a centre and 1 point on a share nine times in ten, but another choice of orbitals often changes a share by 10 to 60% of itself, and typically moves a centre by 0.1 eV, or by 0.3 for an early metal's d and 0.7 for a metal's p."}, "notes": ["Our DFT code projects the states on free atoms' orbitals, made orthogonal by Löwdin's method, and our own script averages over energy, so counts and shares are approximate.", "A shell's centre is the mean energy of the middle 80% of its filled states, over all its element's atoms, and its marks are the means around their 10% and 90% points. Its count includes its share of the bonds, so a formally empty shell has one too.", "What a shell has below the lowest energy that is counted, as in the 2s bands of N, O and F, is left out, so its count can be short.", "Energies are from the Fermi level, and states are counted down to −12 eV. A shell may have gaps between its marks, so its centre is a mean and needn't be a level. Weight in a distant band can pull a mark far out, and the centre too.", "Densities of states are of both spins, and are converged to about 5%, except beside narrow peaks and in dips. Those at the Fermi level are averaged over about 0.1 eV, so beside a steep edge they take in its tail.", "The rest of the states lies in shells that aren't named, such as most elements' outer s, or in no orbital, as between the atoms. Most metals' empty p shells aren't projected on, so their neighbours' counts and shares take in part of that weight.", "The d shell of La is wide enough to take in part of the neighbours' states, so its weight in the filled states and at the Fermi level can be too high.", "The f shell of La is empty in the free atom, so its count is mixed in from other states, and its weight in the filled states and at the Fermi level depends much on the projection.", "These states are calculated without spin–orbit coupling, which would split Au 5d."], "values": {"filled_shells": {"La 5d": {"electrons_per_atom": 1.6, "centre_eV": -2.35, "lower_mark_eV": -5.0, "upper_mark_eV": -0.9}, "La 4f": {"electrons_per_atom": 0.2, "centre_eV": -1.56, "lower_mark_eV": -4.5, "upper_mark_eV": -0.4}, "Au 5d": {"electrons_per_atom": 9.6, "centre_eV": -3.9, "lower_mark_eV": -5.1, "upper_mark_eV": -2.1}, "N 2p": {"electrons_per_atom": 3.9, "centre_eV": -1.87, "lower_mark_eV": -4.0, "upper_mark_eV": -0.7}}, "states_at_the_fermi_level_per_eV_per_atom": 0.27, "mean_states_per_eV_per_atom_in_ranges_from_the_fermi_level": {"−1.5 to 0 eV": 0.65, "−0.3 to 0 eV": 0.32, "0 to 0.3 eV": 0.22, "0 to 1.5 eV": 0.16}, "shares_at_the_fermi_level_percent": {"N 2p": 36, "Au 5d": 13, "La 5d": 13, "La 4f": 6, "the rest": 32}, "states_at_the_fermi_level_per_eV_per_atom_of_its_element": {"La 5d": 0.1, "La 4f": 0.047, "Au 5d": 0.1, "N 2p": 0.29}}, "structure": {"origin_choice": 2, "cell": {"a": 3.675, "c": 8.161}, "sites": [["La", "2c", 0.25, 0.25, 0.1638], ["Au", "2c", 0.25, 0.25, 0.5781], ["N", "2c", 0.25, 0.25, 0.8674]], "relaxed_in": "r²SCAN", "starting_structure": "a calculated one from the Alexandria database"}, "ground_state": {"method": "r²SCAN", "program": "our DFT code", "energy_above_hull_meV_per_atom": 36, "magnetic_order": "none"}, "notes_on_the_results": {"notes": ["Within 1.5 eV of the Fermi level the density of states, per eV and atom and averaged over about 0.1 eV, is highest (1.29) at −1.35 eV. It stays above half of that from −2.12 to −0.73 eV, which reaches beyond those 1.5 eV. Within 1.5 eV of the Fermi level it is lowest (0.13) at +1.35 eV."]}, "run_times": {"this_property": ["Our DFT code, r²SCAN single point with density of states (6 atoms, 500 k-points, 2,592-point k-mesh for the density of states): 45 s on 4 vCPUs (Intel Xeon)."]}}